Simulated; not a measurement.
{"material": "amorphous SiO₂/largely crystalline HfO₂ with an oxide layer of 50% Dy and 50% Gd", "family": "dipole layers between amorphous silica and largely crystalline hafnia", "design": {"dopant": "Dy", "codopant": "Gd", "share": 50}, "added_cations_1e14_per_cm2": {"Dy": 3.63, "Gd": 3.63}, "method": "Learned potentials made this structure. NEP89 quenched the two films, and PET-MAD relaxed them, and then, with every mass set to 25 u, melted the middle of the stack at 5000 K, held it at 3200 K for 4.5 ps, cooled it to 1400 K in 9 ps and then to 100 K, and relaxed it. r²SCAN in VASP at 420 eV (PAW, Γ point, dipole correction) then relaxed it for up to 12 steps, towards 0.12 eV/Å. Atoms tagged 0 stayed where the potentials put them, and those tagged 2 moved as one body. A threshold shift is the vacuum step of a blank, which is the same stack with a layer of HfO₂, less this stack's. The learned potential is poor for open 4f shells, so it melted Y in place of Dy, and only the DFT relaxation tells the two apart. There Dy is trivalent, with its 4f electrons held in the core, so their levels are left out of the gap. The learned potential is poor for open 4f shells, so it melted Y in place of Gd, and only the DFT relaxation tells the two apart. There Gd is trivalent, with its 4f electrons held in the core, so their levels are left out of the gap. Our DFT code has no PAW file of Eu, Gd or Yb with 4f in the core, so VASP calculated these cells. The undoped ones are our DFT code's.", "check_against_measurements": "This method missed its check: for six elements, differences between mean shifts were 0.32 V off, where 0.25 was allowed and predicting no change gives 0.44. That supports a large change's direction, and not its size. The other quantities are unchecked. Measured with Dy alone, in other stacks: about −0.25 V from a 1 nm cap, of which an unknown share reached the interface (Van Elshocht et al., Journal of Vacuum Science and Technology B 27, 209, 2009). Measured with Gd alone, in other stacks: about −0.35 V from a cap of unknown dose, though +0.11 V without the gate's silicon overlayer (Caraveo-Frescas et al., Applied Physics Letters, 2012).", "limits": "There is no silicon channel, gate metal or fixed charge, and the layer was put at the interface by hand. The potentials have no explicit long-range electrostatics. PET-MAD's energies favour large dipoles more than r²SCAN's do, so it probably exaggerates differences between layers. The slab's free faces can set its gap. The melt's height is fixed by an assumed volume for each oxide, which the added thickness mostly repeats.", "note": "This is one small glass. Its step scatters from glass to glass by 0.6 to 1.2 V, depending on the layer, so only the mean of many is a prediction. A state's shares are of its weight inside VASP's PAW spheres, and another division would give other shares.", "caution": "Some of these results are doubtful; see the notes after them.", "zero_of_the_shifts": "The blank only adds HfO₂ to HfO₂, which should shift nothing, yet its vacuum step lies 0.26 ± 0.05 V from that of the stack with no layer, for an unknown cause. So the zero of these shifts is unsure by about that much, and those from the blank were mostly more negative than the measured ones.", "threshold_shift_of_all_cells_V": {"mean": -0.397, "standard_error": 0.07, "cells": 128, "mean_from_the_stack_with_no_layer": -0.133}, "r2SCAN": {"vacuum_step_hafnia_less_silica_eV": -1.881, "slab_gap_eV": 4.107, "highest_filled_state_shares": {"Si": 0.0, "O": 0.91, "Hf": 0.01, "Gd": 0.05, "Dy": 0.03}, "lowest_empty_state_shares": {"Si": 0.0, "O": 0.14, "Hf": 0.86, "Gd": 0.0, "Dy": 0.01}, "threshold_shift_V": -0.051, "largest_force_left_eV_per_angstrom": 0.567, "dopants": {"Dy": {"effective_coordination_number": 5.22, "oxygen_bond_angstrom": 2.234, "share_of_its_oxygens_on_Si": 0.32, "share_of_its_oxygens_on_Hf": 0.68}, "Gd": {"effective_coordination_number": 5.11, "oxygen_bond_angstrom": 2.269, "share_of_its_oxygens_on_Si": 0.53, "share_of_its_oxygens_on_Hf": 0.53}}, "Si_O_Si_bridges": 42, "oxygens_on_one_Si": 12, "O_O_bonds": 0}, "structure_from_the_learned_potentials": {"cell_angstrom": [10.5, 10.5, 29.0], "elements": "Si O O O O Si Si O O O Si O Si O O Si Si O Si Si O O O O O O O Si O O Si O O O O O O O Si O Si Si O O Si O Si O O O O Si O O O O Si O O O Si O O Si O O Si O O Si Si Si O Hf Hf O O O O O O O O Hf O Hf O O O O O Hf O Hf O Hf O O O O O Hf Hf O O Hf Hf O O O O O Hf Hf O O O O Hf Hf O O O O Hf Hf O O O O Hf Hf O O Hf Hf O Hf Hf O O O Hf O O Gd O O Dy Dy O O Gd O Dy O O O Gd O Dy O O Gd", "tags": "00000101101101110010101010110010110000110110010101101101111000011010010022122212111111222121212112212111221211122211112212211211122222211221221111111111111111111111", "positions_angstrom": [[2.89, 8.423, 5.666], [7.888, 6.806, 6.014], [8.286, 2.009, 6.992], [9.665, 8.575, 5.518], [4.387, 8.602, 5.09], [7.47, 4.541, 13.708], [6.776, 9.222, 8.547], [4.292, 3.969, 9.262], [7.115, 6.058, 13.455], [8.072, 8.752, 7.684], [9.703, 9.033, 11.099], [3.072, 5.894, 17.881], [1.938, 3.24, 6.733], [6.625, 10.215, 9.777], [8.717, 3.993, 12.787], [8.521, 6.698, 9.492], [1.843, 8.073, 8.207], [3.144, 2.26, 6.253], [7.335, 3.675, 16.502], [1.388, 6.0, 6.208], [5.632, 2.123, 10.497], [4.971, 0.527, 5.501], [3.29, 9.499, 11.757], [1.742, 9.541, 5.309], [8.771, 5.529, 10.668], [8.966, 5.626, 8.202], [7.07, 7.557, 9.392], [9.64, 4.408, 11.496], [0.643, 9.047, 7.666], [0.4, 2.81, 6.429], [9.644, 1.586, 9.974], [2.182, 4.626, 5.97], [4.548, 0.798, 13.409], [10.1, 3.018, 10.692], [7.006, 9.18, 5.256], [5.868, 2.868, 5.945], [1.496, 6.551, 7.739], [10.315, 5.756, 5.91], [2.124, 8.45, 11.336], [2.334, 7.093, 12.255], [8.16, 8.385, 6.089], [6.89, 1.043, 10.733], [8.045, 1.815, 9.905], [10.125, 0.452, 6.038], [8.85, 5.644, 6.579], [2.738, 2.705, 10.893], [0.329, 9.528, 6.128], [2.209, 8.204, 9.755], [4.987, 1.571, 8.004], [8.587, 8.69, 12.17], [3.252, 4.828, 12.786], [9.874, 1.693, 7.01], [0.678, 8.926, 11.794], [7.036, 0.785, 12.279], [2.157, 7.042, 5.23], [5.136, 8.654, 13.513], [4.052, 9.763, 13.163], [2.26, 5.24, 10.313], [0.493, 5.085, 12.174], [5.635, 9.435, 7.42], [4.702, 1.822, 6.412], [6.578, 3.609, 8.306], [3.113, 8.473, 7.283], [2.077, 5.465, 11.913], [1.328, 7.722, 16.286], [1.97, 3.516, 8.318], [2.728, 3.792, 9.719], [10.328, 1.296, 8.495], [8.047, 4.34, 6.115], [5.371, 2.815, 9.019], [7.188, 3.207, 6.837], [5.518, 9.542, 5.807], [3.443, 2.057, 22.082], [10.443, 0.586, 23.475], [1.553, 7.383, 18.349], [6.939, 2.056, 22.086], [5.188, 4.544, 23.852], [5.194, 6.985, 23.902], [4.811, 6.086, 19.692], [5.195, 9.793, 23.848], [10.386, 6.065, 17.955], [8.77, 3.402, 20.267], [8.628, 8.65, 20.243], [3.33, 9.824, 19.793], [6.724, 1.377, 18.847], [10.384, 4.787, 19.739], [10.44, 4.584, 21.895], [10.437, 7.308, 22.089], [10.448, 9.835, 21.89], [1.871, 1.177, 16.64], [1.696, 9.79, 23.846], [3.312, 0.995, 15.363], [3.44, 4.585, 21.896], [3.283, 4.709, 19.657], [10.441, 2.059, 22.088], [4.777, 7.098, 17.908], [10.4, 8.68, 18.296], [3.441, 7.305, 22.092], [8.689, 4.544, 23.85], [7.873, 9.991, 14.885], [6.945, 7.303, 22.083], [5.074, 2.242, 18.121], [1.588, 2.01, 18.428], [3.369, 8.544, 18.186], [1.695, 1.732, 23.898], [3.444, 0.586, 23.473], [7.104, 10.051, 19.762], [8.687, 6.988, 23.91], [2.904, 9.681, 14.378], [8.911, 7.606, 16.211], [7.859, 4.059, 17.984], [3.447, 9.83, 21.891], [6.941, 5.838, 23.479], [8.689, 3.174, 22.377], [5.702, 3.788, 16.691], [8.755, 0.743, 20.162], [1.662, 8.602, 20.188], [1.729, 3.36, 20.209], [6.94, 0.588, 23.477], [8.691, 8.424, 22.374], [10.136, 0.803, 18.058], [1.689, 4.54, 23.85], [8.695, 9.797, 23.842], [5.259, 9.112, 20.093], [8.714, 2.184, 18.638], [1.69, 8.421, 22.374], [1.565, 0.602, 19.867], [3.773, 0.959, 18.806], [8.793, 6.053, 19.892], [5.189, 1.737, 23.905], [5.19, 3.176, 22.377], [5.194, 8.422, 22.376], [1.685, 6.982, 23.904], [6.942, 9.834, 21.894], [10.436, 5.836, 23.48], [8.651, 7.433, 18.37], [1.587, 5.933, 19.897], [1.692, 3.174, 22.375], [3.438, 5.836, 23.482], [5.079, 3.437, 19.917], [8.689, 1.736, 23.904], [6.942, 4.581, 21.895], [10.356, 10.028, 19.799], [5.035, 1.13, 16.285], [6.765, 6.768, 18.146], [9.302, 9.774, 16.442], [7.772, 9.382, 17.986], [6.296, 3.404, 13.694], [6.83, 5.068, 19.742], [3.538, 4.529, 15.947], [3.197, 3.356, 17.93], [9.618, 7.9, 9.888], [2.848, 7.411, 14.751], [4.515, 6.658, 15.949], [10.35, 6.006, 15.81], [1.815, 5.486, 15.087], [3.304, 2.781, 14.605], [8.071, 4.553, 15.322], [6.69, 1.205, 14.435], [0.006, 3.318, 18.265], [7.269, 8.185, 13.685], [7.851, 2.126, 16.365], [9.769, 0.128, 10.68], [4.187, 2.93, 12.49]]}, "structure_after_r2SCAN": {"cell_angstrom": [10.5, 10.5, 29.0], "elements": "Si O O O O Si Si O O O Si O Si O O Si Si O Si Si O O O O O O O Si O O Si O O O O O O O Si O Si Si O O Si O Si O O O O Si O O O O Si O O O Si O O Si O O Si O O Si Si Si O Hf Hf O O O O O O O O Hf O Hf O O O O O Hf O Hf O Hf O O O O O Hf Hf O O Hf Hf O O O O O Hf Hf O O O O Hf Hf O O O O Hf Hf O O O O Hf Hf O O Hf Hf O Hf Hf O O O Hf O O Gd O O Dy Dy O O Gd O Dy O O O Gd O Dy O O Gd", "tags": "00000101101101110010101010110010110000110110010101101101111000011010010022122212111111222121212112212111221211122211112212211211122222211221221111111111111111111111", "positions_angstrom": [[2.89, 8.423, 5.666], [7.888, 6.806, 6.014], [8.286, 2.009, 6.992], [9.665, 8.575, 5.518], [4.387, 8.602, 5.09], [7.204, 4.338, 13.52], [6.776, 9.222, 8.547], [4.278, 3.962, 9.295], [6.897, 5.856, 13.218], [8.072, 8.752, 7.684], [9.751, 8.979, 11.124], [2.51, 5.574, 17.587], [1.938, 3.24, 6.733], [6.577, 10.202, 9.762], [8.583, 3.883, 12.737], [8.516, 6.68, 9.494], [1.843, 8.073, 8.207], [3.144, 2.26, 6.253], [6.809, 3.405, 16.236], [1.388, 6.0, 6.208], [5.604, 2.111, 10.478], [4.971, 0.527, 5.501], [3.51, 9.117, 11.64], [1.742, 9.541, 5.309], [8.694, 5.47, 10.643], [8.966, 5.626, 8.202], [7.086, 7.569, 9.408], [9.52, 4.317, 11.455], [0.643, 9.047, 7.666], [0.4, 2.81, 6.429], [9.594, 1.523, 9.952], [2.182, 4.626, 5.97], [4.238, 0.701, 13.206], [10.037, 2.943, 10.685], [7.006, 9.18, 5.256], [5.868, 2.868, 5.945], [1.496, 6.551, 7.739], [10.315, 5.756, 5.91], [2.148, 8.328, 11.299], [2.109, 6.985, 12.248], [8.16, 8.385, 6.089], [6.853, 1.028, 10.686], [8.002, 1.788, 9.836], [10.125, 0.452, 6.038], [8.85, 5.644, 6.579], [2.642, 2.604, 10.804], [0.329, 9.528, 6.128], [2.222, 8.088, 9.735], [4.987, 1.571, 8.004], [8.812, 8.478, 12.302], [3.047, 4.75, 12.945], [9.874, 1.693, 7.01], [0.801, 9.073, 11.681], [7.012, 0.738, 12.209], [2.157, 7.042, 5.23], [5.416, 8.958, 13.587], [4.07, 9.604, 13.064], [2.237, 5.165, 10.373], [0.353, 4.982, 12.159], [5.635, 9.435, 7.42], [4.702, 1.822, 6.412], [6.578, 3.609, 8.306], [3.113, 8.473, 7.283], [1.934, 5.351, 11.95], [0.604, 7.558, 15.874], [1.97, 3.516, 8.318], [2.705, 3.754, 9.709], [10.328, 1.296, 8.495], [8.047, 4.34, 6.115], [5.364, 2.819, 9.015], [7.188, 3.207, 6.837], [5.518, 9.542, 5.807], [2.822, 1.562, 21.639], [9.821, 0.091, 23.032], [0.945, 6.92, 18.058], [6.317, 1.561, 21.643], [4.566, 4.048, 23.409], [4.572, 6.49, 23.46], [4.205, 5.68, 19.394], [4.573, 9.298, 23.405], [9.827, 5.664, 17.506], [8.188, 2.961, 19.865], [8.014, 8.235, 19.834], [2.689, 9.435, 19.361], [6.107, 0.978, 18.491], [9.715, 4.361, 19.299], [9.818, 4.089, 21.452], [9.816, 6.812, 21.646], [9.826, 9.34, 21.448], [1.272, 0.585, 16.25], [1.074, 9.295, 23.403], [2.83, 0.734, 15.055], [2.819, 4.09, 21.453], [2.67, 4.288, 19.28], [9.819, 1.564, 21.646], [4.202, 6.846, 17.749], [9.832, 8.242, 17.976], [2.819, 6.81, 21.649], [8.067, 4.049, 23.407], [7.977, 9.832, 14.705], [6.324, 6.808, 21.64], [4.486, 1.89, 17.802], [1.008, 1.571, 18.042], [2.634, 8.208, 17.738], [1.073, 1.237, 23.455], [2.822, 0.091, 23.03], [6.505, 9.627, 19.301], [8.065, 6.493, 23.467], [2.828, 9.372, 14.142], [8.377, 7.276, 15.768], [7.331, 3.73, 17.723], [2.825, 9.335, 21.448], [6.32, 5.342, 23.036], [8.068, 2.679, 21.934], [5.179, 3.483, 16.417], [8.131, 0.317, 19.736], [1.09, 8.127, 19.805], [1.16, 2.88, 19.778], [6.318, 0.093, 23.034], [8.069, 7.928, 21.931], [9.617, 0.405, 17.725], [1.067, 4.045, 23.408], [8.073, 9.302, 23.4], [4.632, 8.584, 19.483], [8.119, 1.752, 18.215], [1.069, 7.926, 21.931], [0.962, 0.141, 19.471], [3.147, 0.613, 18.458], [8.231, 5.691, 19.443], [4.567, 1.242, 23.462], [4.568, 2.681, 21.934], [4.572, 7.927, 21.933], [1.063, 6.487, 23.461], [6.32, 9.338, 21.451], [9.815, 5.341, 23.037], [8.037, 7.105, 17.873], [0.939, 5.464, 19.528], [1.07, 2.679, 21.932], [2.816, 5.34, 23.039], [4.455, 3.038, 19.569], [8.067, 1.241, 23.461], [6.32, 4.086, 21.452], [9.708, 9.615, 19.427], [4.491, 0.806, 16.032], [6.163, 6.427, 17.819], [9.564, 9.402, 16.028], [7.229, 9.003, 17.587], [6.078, 3.173, 13.515], [6.247, 4.734, 19.376], [3.077, 4.284, 15.627], [2.605, 2.976, 17.511], [9.65, 7.841, 9.916], [2.337, 7.217, 14.668], [4.036, 6.431, 15.772], [9.782, 5.621, 15.378], [1.317, 5.257, 14.949], [2.785, 2.524, 14.362], [7.665, 4.314, 15.169], [6.436, 0.737, 14.32], [-0.574, 2.882, 17.856], [7.316, 7.939, 13.7], [7.342, 1.861, 16.133], [9.636, 0.06, 10.666], [4.041, 2.812, 12.438]]}, "notes_on_the_results": {"known_limit": "Where our DFT code holds a lanthanide's 4f shell in the core, it uses pslibrary's PAW files with an added f projector. That projector was set by agreement with VASP, so a repeat in VASP isn't wholly independent. "}, "run_times": ["melt and quench of 2 cells with the learned potential PET-MAD, 64 runs (164 atoms): 2,118 to 5,476 s each on 4 vCPUs (AMD EPYC, Intel Xeon).", "r²SCAN relaxation in VASP, 128 runs (164 atoms): 1,031 to 5,583 s each on 16 vCPUs (AMD EPYC, Intel Xeon).", "HSE06 single point in VASP, 4 runs (164 atoms): 1,487 to 2,239 s each on 16 vCPUs (AMD EPYC)."]}